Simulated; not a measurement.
{"formula": "CaSc2Se3", "space_group": "Immm", "property": "plasma frequency and Fermi velocity", "method": {"name": "r²SCAN", "program": "The DFT code and BoltzTraP2 26.3.1", "known_error": "In our tests on 28 metals, its plasma frequencies missed the measured ones by 13% in the median and were mostly too high, most of all in the magnets Fe and FeSn, at 1.7 and 2.6 times the measured."}, "notes": ["BoltzTraP2 interpolated the bands from 645 irreducible k-points. The sums over the Fermi surface are at 300 K, without spin–orbit coupling. The plasma frequency is Drude's, unscreened. All electrons are taken to have one mean free path λ, which isn't calculated. Correlations that make electrons heavier are left out."], "structure": {"cell": {"a": 3.943, "b": 5.621, "c": 11.869}, "sites": [["Ca", "2a", 0, 0, 0], ["Sc", "4i", 0, 0, 0.3393], ["Se", "2d", 0.5, 0, 0.5], ["Se", "4j", 0.5, 0, 0.1765]], "relaxed_in": "r²SCAN", "starting_structure": "a calculated one from the Alexandria database"}, "values": {"plasma_frequency_eV": 4.31, "rms_fermi_velocity_1e5_m_per_s": 5.77, "resistivity_times_mean_free_path_1e-16_ohm_m2": 15.6, "lowest_plasma_frequency_eV": 3.81, "highest_plasma_frequency_eV": 4.64, "resistivity_times_mean_free_path_along_best_axis_1e-16_ohm_m2": 13.3, "resistivity_times_mean_free_path_along_worst_axis_1e-16_ohm_m2": 20.1}, "ground_state": {"method": "r²SCAN", "program": "dft", "energy_above_hull_meV_per_atom": 67, "magnetic_order": "none"}, "notes_on_the_results": {"notes": ["The plasma frequency is 4.64 eV along a, 4.44 along b and 3.81 along c, with a root mean square of 4.31. On their own k-mesh, these sums have 0.47 states per eV and atom at the Fermi level.", "The resistivity times λ is 13.3 × 10⁻¹⁶ Ω m² along a, 15.0 along b and 20.1 along c, with a harmonic mean of 15.6."]}, "run_times": {"this_property": ["r²SCAN single point with band energies (6 atoms, 320 k-points, bands at 98 k-points): 19 s on 4 vCPUs (AMD EPYC).", "r²SCAN single point with band energies, 4 runs (6 atoms, 320 k-points): from 9 s (bands at 249 k-points) to 11 s (bands at 320 k-points) on 16 vCPUs (AMD EPYC), summing to 40 s.", "BoltzTraP2, band interpolation and Boltzmann transport, 3 runs (6 atoms, 4 bands): from 5 s (249 irreducible k-points) to 7 s (645 irreducible k-points) on 4 vCPUs (Intel Xeon), summing to 18 s.", "Together these used 13 vCPU-minutes."]}}